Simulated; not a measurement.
{"material": "monolayer phosphorene on As(01-12)", "family": "contacts to monolayer semiconductors", "design": {"channel": "phosphorene", "contact": "As", "face": "(01-12)"}, "system": "monolayer phosphorene on As(01-12)", "channel": "phosphorene", "contact": "As", "contact_structure": "arsenic type", "contact_face": "(01-12)", "method": "One unstrained sheet on a slab of the contact, relaxed in r²SCAN+rVV10 by our DFT code, with 0.1 eV of Gaussian smearing, from a structure that the learned potential PET-MAD had chosen and relaxed. The free sheet's HSE06 band edges, with spin–orbit shifts from r²SCAN in VASP, are placed by the electrostatic potential at the sheet's innermost atoms. The values are the cells' weighted mean.", "check_against_measurements": {"summary": "Against published spectra of 18 monolayers on clean conductors (such as those of Bruix et al.), hole barriers were 0.20 eV off (root mean square, and 0.64 at worst), and the change from one channel to another 0.13 eV off, while three monolayer transistors' electron barriers (Xing et al. and Liu et al.) were 0.16 to 0.63 eV under the calculated ones. The change from one contact to another is much less sure: in those spectra it was 0.23 eV off, no better than predicting no change (0.20), and in devices, mostly of thicker flakes that were calculated as one sheet, it was 0.34 eV off against 0.42, a gain that rests on one laboratory's series, with only 5 of 14 large calculated changes measured at half their size or more. One more measured contact gave no result, as its relaxation didn't settle. A later comparison, with one spectrum each of MoSSe, WSSe, PtTe₂, phosphorene, arsenene and PbI₂ (such as that of Sakano et al.), was worse: their hole barriers were 0.38 eV off (0.73 for phosphorene), and a change of channel 0.41 eV, against 0.73 for predicting none. Beyond those, only the dichalcogenides of Mo and W, PtSe₂, InSe and GaSe were compared. The other properties, the metallic compounds and most of the other contacts weren't.", "properties": {"electron barrier": {"bar": "missed, with an error of 0.23 eV in a change of contact in spectra, against 0.20 for predicting no change, though it met the bar in devices and, over all the spectra, for a change of channel", "least_change_taken_as_resolved": "0.45 eV"}, "hole barrier": {"bar": "missed, with an error of 0.23 eV in a change of contact in spectra, against 0.20 for predicting no change, though it met the bar in devices and, over all the spectra, for a change of channel", "least_change_taken_as_resolved": "0.45 eV"}}, "failed": {"a barrier's change between two contacts, against spectra": "an error in a change of 0.23 eV, against a bar of 0.40 and 0.20 for predicting no change, though it beat that against devices"}}, "limits": "This is an ideal, clean and static contact to an undoped sheet, unlike a metal that is evaporated straight onto one. The free sheet's edges are moved rigidly, which leaves out the contact's screening of the gap and the mixing of their states. Barriers read from transistors can be far lower. Only pure Fe, Co and Ni have spin, and no charge density wave is looked for, though a contact's free top layer can relax into one. The sheet can shift one thin slab's work function by up to about 0.3 eV.", "definitions": "The electron barrier is the sheet's conduction edge less the Fermi level, and the hole barrier the Fermi level less its valence edge. The spacing is between the two facing planes of atoms. The work of separation parts the two without letting either relax.", "free_sheet": {"structure": "black phosphorus", "lattice_A": [3.287, 4.587], "ionisation_energy_eV": 5.432, "electron_affinity_eV": 3.915}, "values": {"electron_barrier_eV": 0.6, "hole_barrier_eV": 0.917, "work_function_of_slab_underside_eV": 4.586, "vacuum_level_change_on_adding_sheet_eV": -0.015, "rigid_work_of_separation_J_per_m2": 0.39, "spacing_between_outer_planes_A": 3.338}, "cells": [{"contact_thickness": "8 planes", "contact_strains": [-0.0024, -0.042], "area_A2": 90.45, "weight": 0.5, "values": {"electron_barrier_eV": 0.51, "hole_barrier_eV": 1.008, "work_function_of_slab_underside_eV": 4.436, "vacuum_level_change_on_adding_sheet_eV": 0.046, "rigid_work_of_separation_J_per_m2": 0.388, "spacing_between_outer_planes_A": 3.361}, "largest_force_eV_per_A": 0.03, "structure_from_learned_potential": {"cell_A": [[0.0, 9.173, 0.0], [-9.86, -4.587, 0.0], [0.0, 0.0, 27.727]], "symbols": ["P", "P", "P", "P", "P", "P", "P", "P", "P", "P", "P", "P", "P", "P", "P", "P", "P", "P", "P", "P", "P", "P", "P", "P", "As", "As", "As", "As", "As", "As", "As", "As", "As", "As", "As", "As", "As", "As", "As", "As", "As", "As", "As", "As", "As", "As", "As", "As", "As", "As", "As", "As", "As", "As", "As", "As", "As", "As", "As", "As", "As", "As", "As", "As", "As", "As", "As", "As", "As", "As", "As", "As"], "positions_A": [[-13.033, 3.095, 20.712], [-11.391, 4.555, 20.717], [-11.393, 5.374, 18.632], [-13.03, 6.855, 18.635], [-13.031, 7.687, 20.722], [-11.387, 9.146, 20.711], [-11.38, 9.971, 18.626], [-13.034, 11.43, 18.628], [-9.744, 3.098, 20.72], [-8.103, 4.561, 20.707], [-8.101, 5.398, 18.623], [-9.756, 6.855, 18.628], [-9.746, 7.682, 20.713], [-8.104, 9.143, 20.712], [-8.102, 9.976, 18.625], [-9.744, 11.453, 18.633], [-6.464, 3.098, 20.716], [-4.819, 4.554, 20.723], [-4.823, 5.374, 18.635], [-6.453, 6.868, 18.638], [-6.457, 7.69, 20.727], [-4.811, 9.145, 20.708], [-4.816, 9.973, 18.621], [-6.456, 11.447, 18.626], [-1.818, 4.191, 15.26], [-0.17, 0.362, 15.267], [-5.107, 2.66, 15.269], [-3.465, -1.154, 15.265], [-8.391, 1.125, 15.262], [-6.748, -2.699, 15.26], [-6.059, 0.374, 15.27], [-4.414, 5.734, 15.26], [-9.346, -1.151, 15.266], [-7.703, 4.194, 15.271], [-2.774, 1.917, 15.265], [-1.135, 7.268, 15.269], [-9.2, -1.534, 12.807], [-7.557, 3.817, 12.807], [-2.627, 1.524, 12.807], [-0.984, 6.875, 12.807], [-5.914, -0.005, 12.807], [-4.27, 5.346, 12.807], [-3.624, -0.745, 12.786], [-1.98, 4.606, 12.786], [-6.91, -2.274, 12.786], [-5.267, 3.077, 12.786], [-0.337, 0.784, 12.786], [-8.554, 1.548, 12.786], [-6.898, -2.304, 9.553], [-5.254, 3.047, 9.553], [-0.324, 0.754, 9.553], [-8.541, 1.519, 9.553], [-3.611, -0.775, 9.553], [-1.968, 4.576, 9.553], [-1.321, 7.658, 9.551], [-9.537, -0.75, 9.551], [-4.607, 6.13, 9.551], [-2.964, 2.307, 9.551], [-7.894, 4.601, 9.551], [-6.251, 0.779, 9.551], [-4.595, 6.1, 7.121], [-2.951, 2.278, 7.121], [-7.881, 4.571, 7.121], [-6.238, 0.749, 7.121], [-1.308, 7.629, 7.121], [-9.525, -0.78, 7.121], [-8.878, 2.302, 7.0], [-7.234, -1.52, 7.0], [-2.304, 5.36, 7.0], [-0.661, 1.538, 7.0], [-5.591, 3.831, 7.0], [-3.948, 0.009, 7.0]]}, "structure_after_dft": {"cell_A": [[0.0, 9.173, 0.0], [-9.86, -4.587, 0.0], [0.0, 0.0, 27.727]], "symbols": ["P", "P", "P", "P", "P", "P", "P", "P", "P", "P", "P", "P", "P", "P", "P", "P", "P", "P", "P", "P", "P", "P", "P", "P", "As", "As", "As", "As", "As", "As", "As", "As", "As", "As", "As", "As", "As", "As", "As", "As", "As", "As", "As", "As", "As", "As", "As", "As", "As", "As", "As", "As", "As", "As", "As", "As", "As", "As", "As", "As", "As", "As", "As", "As", "As", "As", "As", "As", "As", "As", "As", "As"], "positions_A": [[-13.026, 3.098, 20.686], [-11.382, 4.568, 20.672], [-11.384, 5.391, 18.572], [-13.024, 6.879, 18.595], [-13.026, 7.689, 20.702], [-11.38, 9.157, 20.697], [-11.379, 9.962, 18.591], [-13.025, 11.437, 18.591], [-9.737, 3.1, 20.669], [-8.095, 4.573, 20.681], [-8.096, 5.406, 18.585], [-9.744, 6.878, 18.587], [-9.74, 7.684, 20.695], [-8.096, 9.154, 20.705], [-8.096, 9.961, 18.593], [-9.736, 11.448, 18.57], [-6.46, 3.093, 20.672], [-4.817, 4.567, 20.693], [-4.818, 5.379, 18.592], [-6.446, 6.883, 18.59], [-6.446, 7.689, 20.697], [-4.804, 9.163, 20.677], [-4.803, 9.98, 18.572], [-6.459, 11.45, 18.568], [-1.813, 4.182, 15.223], [-0.166, 0.352, 15.23], [-5.102, 2.647, 15.224], [-3.463, -1.162, 15.217], [-8.389, 1.114, 15.226], [-6.748, -2.714, 15.22], [-6.066, 0.399, 15.215], [-4.419, 5.76, 15.21], [-9.354, -1.132, 15.219], [-7.707, 4.21, 15.215], [-2.779, 1.938, 15.218], [-1.142, 7.288, 15.221], [-9.2, -1.534, 12.744], [-7.557, 3.817, 12.744], [-2.627, 1.524, 12.744], [-0.984, 6.875, 12.744], [-5.914, -0.005, 12.744], [-4.27, 5.346, 12.744], [-3.624, -0.745, 12.698], [-1.98, 4.606, 12.698], [-6.91, -2.274, 12.698], [-5.267, 3.077, 12.698], [-0.337, 0.784, 12.698], [-8.554, 1.548, 12.698], [-6.898, -2.304, 9.706], [-5.254, 3.047, 9.706], [-0.324, 0.754, 9.706], [-8.541, 1.519, 9.706], [-3.611, -0.775, 9.706], [-1.968, 4.576, 9.706], [-1.321, 7.658, 9.693], [-9.537, -0.75, 9.693], [-4.607, 6.13, 9.693], [-2.964, 2.307, 9.693], [-7.894, 4.601, 9.693], [-6.251, 0.779, 9.693], [-4.595, 6.1, 7.234], [-2.951, 2.278, 7.234], [-7.881, 4.571, 7.234], [-6.238, 0.749, 7.234], [-1.308, 7.629, 7.234], [-9.525, -0.78, 7.234], [-8.878, 2.302, 7.086], [-7.234, -1.52, 7.086], [-2.304, 5.36, 7.086], [-0.661, 1.538, 7.086], [-5.591, 3.831, 7.086], [-3.948, 0.009, 7.086]]}}, {"contact_thickness": "10 planes", "contact_strains": [-0.0024, -0.042], "area_A2": 90.45, "weight": 0.5, "values": {"electron_barrier_eV": 0.691, "hole_barrier_eV": 0.827, "work_function_of_slab_underside_eV": 4.736, "vacuum_level_change_on_adding_sheet_eV": -0.076, "rigid_work_of_separation_J_per_m2": 0.392, "spacing_between_outer_planes_A": 3.314}, "largest_force_eV_per_A": 0.034, "structure_from_learned_potential": {"cell_A": [[0.0, 9.173, 0.0], [-9.86, -4.587, 0.0], [0.0, 0.0, 30.646]], "symbols": ["P", "P", "P", "P", "P", "P", "P", "P", "P", "P", "P", "P", "P", "P", "P", "P", "P", "P", "P", "P", "P", "P", "P", "P", "As", "As", "As", "As", "As", "As", "As", "As", "As", "As", "As", "As", "As", "As", "As", "As", "As", "As", "As", "As", "As", "As", "As", "As", "As", "As", "As", "As", "As", "As", "As", "As", "As", "As", "As", "As", "As", "As", "As", "As", "As", "As", "As", "As", "As", "As", "As", "As", "As", "As", "As", "As", "As", "As", "As", "As", "As", "As", "As", "As"], "positions_A": [[-16.281, 4.611, 23.621], [-14.64, 6.074, 23.646], [-14.639, 6.904, 21.552], [-16.277, 8.386, 21.547], [-16.277, 9.215, 23.632], [-14.637, 10.681, 23.616], [-14.63, 11.507, 21.529], [-16.289, 12.962, 21.529], [-12.988, 4.626, 23.646], [-11.352, 6.093, 23.625], [-11.356, 6.914, 21.532], [-12.999, 8.384, 21.54], [-12.999, 9.216, 23.626], [-11.354, 10.674, 23.617], [-11.352, 11.505, 21.532], [-12.991, 12.993, 21.543], [-9.709, 4.631, 23.646], [-8.063, 6.088, 23.635], [-8.071, 6.898, 21.544], [-9.707, 8.381, 21.541], [-9.711, 9.214, 23.626], [-8.06, 10.664, 23.631], [-8.059, 11.502, 21.55], [-9.702, 12.969, 21.562], [-1.796, 4.126, 18.23], [-0.162, 0.32, 18.207], [-5.088, 2.603, 18.219], [-3.445, -1.235, 18.221], [-8.374, 1.075, 18.199], [-6.72, -2.75, 18.22], [-6.053, 0.354, 18.11], [-4.404, 5.69, 18.108], [-9.333, -1.168, 18.102], [-7.697, 4.191, 18.113], [-2.763, 1.88, 18.109], [-1.121, 7.239, 18.103], [-9.2, -1.534, 15.595], [-7.557, 3.817, 15.595], [-2.627, 1.524, 15.595], [-0.984, 6.875, 15.595], [-5.914, -0.005, 15.595], [-4.27, 5.346, 15.595], [-3.624, -0.745, 15.578], [-1.98, 4.606, 15.578], [-6.91, -2.274, 15.578], [-5.267, 3.077, 15.578], [-0.337, 0.784, 15.578], [-8.554, 1.548, 15.578], [-6.898, -2.304, 12.738], [-5.254, 3.047, 12.738], [-0.324, 0.754, 12.738], [-8.541, 1.519, 12.738], [-3.611, -0.775, 12.738], [-1.968, 4.576, 12.738], [-1.321, 7.658, 12.55], [-9.537, -0.75, 12.55], [-4.607, 6.13, 12.55], [-2.964, 2.307, 12.55], [-7.894, 4.601, 12.55], [-6.251, 0.779, 12.55], [-4.595, 6.1, 9.868], [-2.951, 2.278, 9.868], [-7.881, 4.571, 9.868], [-6.238, 0.749, 9.868], [-1.308, 7.629, 9.868], [-9.525, -0.78, 9.868], [-8.878, 2.302, 9.81], [-7.234, -1.52, 9.81], [-2.304, 5.36, 9.81], [-0.661, 1.538, 9.81], [-5.591, 3.831, 9.81], [-3.948, 0.009, 9.81], [-2.292, 5.33, 7.272], [-0.648, 1.508, 7.272], [-5.578, 3.802, 7.272], [-3.935, -0.021, 7.272], [-8.865, 2.273, 7.272], [-7.222, -1.549, 7.272], [-6.575, 1.533, 7.0], [-4.932, -2.289, 7.0], [-0.002, 4.59, 7.0], [-8.218, -3.818, 7.0], [-3.288, 3.062, 7.0], [-1.645, -0.76, 7.0]]}, "structure_after_dft": {"cell_A": [[0.0, 9.173, 0.0], [-9.86, -4.587, 0.0], [0.0, 0.0, 30.646]], "symbols": ["P", "P", "P", "P", "P", "P", "P", "P", "P", "P", "P", "P", "P", "P", "P", "P", "P", "P", "P", "P", "P", "P", "P", "P", "As", "As", "As", "As", "As", "As", "As", "As", "As", "As", "As", "As", "As", "As", "As", "As", "As", "As", "As", "As", "As", "As", "As", "As", "As", "As", "As", "As", "As", "As", "As", "As", "As", "As", "As", "As", "As", "As", "As", "As", "As", "As", "As", "As", "As", "As", "As", "As", "As", "As", "As", "As", "As", "As", "As", "As", "As", "As", "As", "As"], "positions_A": [[-16.277, 4.619, 23.561], [-14.637, 6.092, 23.585], [-14.635, 6.901, 21.471], [-16.275, 8.389, 21.448], [-16.274, 9.217, 23.547], [-14.633, 10.69, 23.554], [-14.629, 11.516, 21.455], [-16.279, 12.986, 21.452], [-12.984, 4.631, 23.58], [-11.345, 6.107, 23.551], [-11.346, 6.923, 21.445], [-13.0, 8.393, 21.449], [-12.998, 9.21, 23.553], [-11.354, 10.682, 23.562], [-11.354, 11.502, 21.464], [-12.986, 13.001, 21.469], [-9.704, 4.632, 23.565], [-8.058, 6.099, 23.552], [-8.063, 6.916, 21.449], [-9.702, 8.403, 21.463], [-9.706, 9.214, 23.567], [-8.057, 10.679, 23.572], [-8.057, 11.493, 21.47], [-9.7, 12.97, 21.472], [-1.808, 4.144, 18.15], [-0.17, 0.335, 18.138], [-5.094, 2.614, 18.146], [-3.455, -1.216, 18.144], [-8.381, 1.094, 18.141], [-6.733, -2.733, 18.148], [-6.066, 0.37, 18.033], [-4.419, 5.71, 18.026], [-9.349, -1.149, 18.026], [-7.71, 4.202, 18.034], [-2.775, 1.898, 18.028], [-1.132, 7.257, 18.024], [-9.2, -1.534, 15.553], [-7.557, 3.817, 15.553], [-2.627, 1.524, 15.553], [-0.984, 6.875, 15.553], [-5.914, -0.005, 15.553], [-4.27, 5.346, 15.553], [-3.624, -0.745, 15.57], [-1.98, 4.606, 15.57], [-6.91, -2.274, 15.57], [-5.267, 3.077, 15.57], [-0.337, 0.784, 15.57], [-8.554, 1.548, 15.57], [-6.898, -2.304, 12.791], [-5.254, 3.047, 12.791], [-0.324, 0.754, 12.791], [-8.541, 1.519, 12.791], [-3.611, -0.775, 12.791], [-1.968, 4.576, 12.791], [-1.321, 7.658, 12.555], [-9.537, -0.75, 12.555], [-4.607, 6.13, 12.555], [-2.964, 2.307, 12.555], [-7.894, 4.601, 12.555], [-6.251, 0.779, 12.555], [-4.595, 6.1, 9.915], [-2.951, 2.278, 9.915], [-7.881, 4.571, 9.915], [-6.238, 0.749, 9.915], [-1.308, 7.629, 9.915], [-9.525, -0.78, 9.915], [-8.878, 2.302, 9.897], [-7.234, -1.52, 9.897], [-2.304, 5.36, 9.897], [-0.661, 1.538, 9.897], [-5.591, 3.831, 9.897], [-3.948, 0.009, 9.897], [-2.292, 5.33, 7.407], [-0.648, 1.508, 7.407], [-5.578, 3.802, 7.407], [-3.935, -0.021, 7.407], [-8.865, 2.273, 7.407], [-7.222, -1.549, 7.407], [-6.575, 1.533, 7.175], [-4.932, -2.289, 7.175], [-0.002, 4.59, 7.175], [-8.218, -3.818, 7.175], [-3.288, 3.062, 7.175], [-1.645, -0.76, 7.175]]}}], "run_times": ["starting structure from the learned potential PET-MAD, 2 runs (72 to 84 atoms): 40 to 49 s each on 16 vCPUs (AMD EPYC).", "r²SCAN+rVV10 relaxation in our DFT code, 2 runs (72 to 84 atoms): 227 to 419 s each on 16 vCPUs (AMD EPYC).", "r²SCAN+rVV10 single point in our DFT code, 2 runs (72 to 84 atoms): 111 to 166 s each on 60 vCPUs (AMD EPYC).", "r²SCAN+rVV10 single points on the whole and its two parts in our DFT code, 2 runs (72 to 84 atoms): 140 to 495 s each on 16 vCPUs (AMD EPYC, Intel Xeon)."]}